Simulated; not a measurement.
{"title": "On CoF₂(110), one Co atom takes 1 hfac in exchange for the surface's halide", "sort": "ligand exchange", "process": "A model of a step in thermal atomic layer etching. Materials and reagents are varied systematically, so this pair needn't be a known or workable etch.", "surface": "CoF₂(110). The reacting atom is one of the top Co atoms, chosen for its low coordination. It starts with 5 F as neighbours, of which no F is terminal.", "notation": "Each energy is that of its equation's right side less the left, so it's negative where energy is released. What isn't in square brackets is a gas. hfac is hexafluoroacetylacetonate.", "series": [{"series": "On fluorides and fluorinated surfaces, a metal atom takes 1 hfac in exchange for the surface's halide", "what_changes": "the surface", "here": "CoF₂(110)"}, {"series": "On the (110) face of a rutile difluoride, a metal atom takes 1 hfac in exchange for the surface's halide", "what_changes": "the compound", "here": "CoF₂"}, {"series": "On CoF₂(110), one Co atom takes 1 of an anionic ligand in exchange for the surface's halide", "what_changes": "the ligand", "here": "hfac"}, {"series": "On CoF₂(110), one Co atom takes one hfac after another", "what_changes": "their number", "here": 1}], "method": {"slab": "The slab was cut from the crystal, at r²SCAN+rVV10's lattice, as a stoichiometric and nonpolar one whose ending the learned potential PET-MAD chose. Both its sides were relaxed in r²SCAN+rVV10 before its lowest atoms were held. Its ions start in high spin, in an antiferromagnetic order. The searches for lower electronic states keep that order, and no Hubbard U is used. For this record DFT relaxed all but the 30 held atoms of the slab's 108 (Co₃₆F₇₂), in a periodic cell of 11.58 by 11.58 Å at 111° (1.25 nm²) that is 27.5 Å high.", "dft": "Plane-wave PAW DFT in our DFT code, with a cutoff of 570 eV (around which the plane waves fade out), the Γ point alone, Gaussian smearing of 0.02 eV and a dipole correction. Each gas is one molecule in a box, at the same cutoff. Structures were converged on r²SCAN+rVV10's own forces, to 0.03 eV/Å unless a doubt says otherwise, by our optimiser, in which a learned potential only chooses the next point. Each energy is then a single point with a search for lower electronic states, magnetic ones included. The values in HSE06-D3(BJ), rev-vdW-DF2 and RPBE are such single points on r²SCAN+rVV10's structures, and not those methods' own minima or saddles. RPBE has no dispersion term, so can put a state that dispersion binds, as it does a large adsorbed molecule, far too high.", "search": "Each changed surface was searched with the potential PET-MAD-S 1.6, learned from r²SCAN without spin, with D3(BJ) added, in 144 to 528 relaxations from random starts, short hot dynamics, ligands placed anew and hops of anions. That potential was shown Mg in place of Co, and Zn for the reacting atom. The lowest forms were then annealed and ranked again by a second learned potential, for further starts. Only forms in which every ligand is whole and bonded to the reacting atom, and no other metal atom has moved by over 1.6 Å, were counted. Those counts include a deeper search, from new starts and with more moves of anions, for the surface without its Co atom and 2 F. The vacancy was also searched without the limit on moves. Molecules' shapes and spins were searched with the learned potential OrbMol-v2. DFT relaxed the lowest one or few of each, and its own lowest is given. A lower form may exist.", "crystal": "The bulk crystal is CoF₂ in the space group P4_2/mnm, relaxed in r²SCAN+rVV10, with a 5×5×7 mesh of k-points. It starts as an antiferromagnet, and its largest moment in μB ends at 2.8 in HSE06-D3(BJ), 2.6 in RPBE, 2.6 in rev-vdW-DF2 and 2.7 in r²SCAN+rVV10."}, "known_errors": ["This sort missed our check against the temperatures at which chlorosilanes and TiCl₄ begin to etch fluoride powders, which tests only an order. Over 17 cases, the energy of an atom's whole removal from one flat face in r²SCAN+rVV10 put 28 of 38 like pairs (74%) in the measured order, where the mark was 75% and chance gives 50%. Those cases rest on seven slabs, and no other ligand or sort of surface was tested.", "A search with twice the effort and another seed led DFT to a form of one of the changed surfaces over 0.1 eV lower in 11 of 46 repeated cases (by up to 1.33 eV). Those repeats were made without any deeper search. On halides, slabs with 1.5 to 2.1 times the atoms changed 12 cases' energies by 0.076 eV on average (2.1% of their mean size), and by at most 0.22. VASP, on the same structures and where it found the same total moments, changed 26 cases' energies by 0.035 eV on average (1.3% of their mean size), and by at most 0.18. A finer k-mesh changed 24 cases' energies by 0.007 eV on average (0.2% of their mean size), and by at most 0.08.", "With two or more ligands on the atom, one search alone can miss a far lower form. ", "Molecules and crystals passed our check of the changes between like cases, against measured or tabulated enthalpies, which include the vibrations that these energies lack. r²SCAN+rVV10's mean errors, with their shares of the enthalpies' mean size, were 0.17 eV (5%) for 19 sublimations of halides, 0.10 eV (9%) for 13 gaseous dimers and adducts, 0.31 eV (33%) for 9 gas reactions that each exchange two to four F for Cl (half of it from InF₃ alone) and 0.33 eV (35%) for 4 reactions that form gaseous acetylacetonates. In the first two groups its values mostly lie above the enthalpies. On r²SCAN+rVV10's structures the four shares were 4, 8, 50 and 52% in HSE06-D3(BJ); 11, 10, 39 and 46% in rev-vdW-DF2; 43, 42, 41 and 53% in RPBE; 4, 5, 35 and 24% in ωB97M-V.", "Energies are electronic ones, extrapolated to no smearing, with no zero-point, thermal or entropy terms and no spin–orbit coupling. They hold for this slab and coverage, and the slab's size wasn't varied for this case.", "These are differences between minima. No barrier was calculated, nor any decomposition of the ligands, and each gas is the one written molecule, though some would condense or form larger ones."], "values": [{"quantity": "energy to take up the last ligand from its acid", "definition": "[the starting surface] + Hhfac → [the surface with 1 hfac on its Co atom and 1 F fewer] + HF", "eV": {"r²SCAN+rVV10": -0.91, "HSE06-D3(BJ)": -0.51, "rev-vdW-DF2": -0.66, "RPBE": 0.64}, "agreement": "The 3 methods with dispersion agree on the sign, and span 0.40 eV, or 44% of r²SCAN+rVV10's value. RPBE, without dispersion, has the opposite sign to r²SCAN+rVV10."}, {"quantity": "energy for the atom to leave with its ligands", "definition": "[the surface with 1 hfac on its Co atom and 1 F fewer] → [the surface without its Co atom and 2 F] + CoF(hfac)", "eV": {"r²SCAN+rVV10": 4.53, "HSE06-D3(BJ)": 3.94, "rev-vdW-DF2": 3.13, "RPBE": 0.69}, "agreement": "The 3 methods with dispersion agree on the sign, and span 1.40 eV, or 31% of r²SCAN+rVV10's value. RPBE, without dispersion, has the same sign as r²SCAN+rVV10."}, {"quantity": "energy for the atom to leave as its plain halide", "definition": "[the starting surface] → [the surface without its Co atom and 2 F] + CoF₂", "eV": {"r²SCAN+rVV10": 4.46, "HSE06-D3(BJ)": 4.17, "rev-vdW-DF2": 3.26, "RPBE": 1.94}, "agreement": "The 3 methods with dispersion agree on the sign, and span 1.20 eV, or 27% of r²SCAN+rVV10's value. RPBE, without dispersion, has the same sign as r²SCAN+rVV10."}, {"quantity": "energy of the whole removal from this site", "definition": "[the starting surface] + Hhfac → [the surface without its Co atom and 2 F] + CoF(hfac) + HF", "eV": {"r²SCAN+rVV10": 3.62, "HSE06-D3(BJ)": 3.43, "rev-vdW-DF2": 2.47, "RPBE": 1.33}, "agreement": "The 3 methods with dispersion agree on the sign, and span 1.15 eV, or 32% of r²SCAN+rVV10's value. RPBE, without dispersion, has the same sign as r²SCAN+rVV10."}, {"quantity": "energy of the vacancy's healing", "definition": "[the surface without its Co atom and 2 F] → [the surface without its Co atom and 2 F, with its other metal atoms free to change sites]", "eV": {"HSE06-D3(BJ)": -0.55, "rev-vdW-DF2": -0.46, "RPBE": -0.29}}, {"quantity": "energy of the whole removal from the bulk crystal", "definition": "[one Co atom's share of the bulk crystal] + Hhfac → CoF(hfac) + HF", "eV": {"r²SCAN+rVV10": 2.38, "HSE06-D3(BJ)": 2.29, "rev-vdW-DF2": 1.6, "RPBE": 0.89}, "agreement": "The 3 methods with dispersion agree on the sign, and span 0.78 eV, or 33% of r²SCAN+rVV10's value. RPBE, without dispersion, has the same sign as r²SCAN+rVV10."}], "notes": ["In RPBE and rev-vdW-DF2 a slab has next to no gap where r²SCAN+rVV10 gives it one, so those values are less sure.", "The energies of leaving and removal are to the vacancy at the atom's own site. Adding the energy of healing gives them once its neighbours have moved.", "HSE06-D3(BJ)'s values are less sure, since the program warned of the starting surface, the surface with 1 hfac on its Co atom and 1 F fewer, the surface without its Co atom and 2 F and the surface without its Co atom and 2 F, with its other metal atoms free to change sites (dispersion reference change).", "D3's coefficients for Co switch near these structures, by a step of about 0.05 eV for each such atom, so HSE06-D3(BJ)'s values, and any that build on them, are less sure.", "rev-vdW-DF2's values are less sure, since the program warned of the surface without its Co atom and 2 F, with its other metal atoms free to change sites (unconfirmed state).", "RPBE's values are less sure, since the program warned of CoF₂ (changed orbitals)."], "states": {"about": "All of these are r²SCAN+rVV10's, unless a key names another method. An atom's number is its place in the cell, and a bonded neighbour is any atom within about 1.3 times the sum of the covalent radii. Atoms' moments are Hirshfeld's. A slab's gap and edges are those of the whole thin slab at its k-points, surface states and underside included, so they aren't the material's own. Where a molecule has no bound empty level, its LUMO is a state of its box. The dipole is the whole cell's, and is positive where its positive end is on top. Numbers differ from state to state. Positions are those of the reacting atom, its ligands and their bonded neighbours, or of the atoms around a vacancy, with the vacuum along +z.", "each": [{"state": "the starting surface", "formula": "Co₃₆F₇₂", "bonded_neighbours_Å": {"Co30": "F54 1.97, F92 2.01, F64 2.01, F82 2.02, F85 2.02"}, "bonds_that_tie_it_to_the_surface_Å": {"Co30": [1.97, 2.01, 2.01, 2.02, 2.02]}, "bader_charges_e": {"Co30": 1.52}, "moments_muB": {"cell": 0.0, "Co30": 2.74, "sizes on the other Co": "2.70 to 2.74"}, "gap_eV": {"r²SCAN+rVV10": 1.0, "HSE06-D3(BJ)": 4.01}, "band_edges_from_the_vacuum_eV": {"r²SCAN+rVV10": {"highest_filled": -5.92, "lowest_empty": -4.93}, "HSE06-D3(BJ)": {"highest_filled": -7.47, "lowest_empty": -3.46}}, "dipole_e_Å": 0.0, "positions_Å": "Co30 8.13 6.21 13.73; F54 8.09 6.16 11.76; F64 7.51 8.12 13.62; F82 8.76 4.32 14.08; F85 6.14 6.12 14.08; F92 10.13 6.32 13.62"}, {"state": "the surface with 1 hfac on its Co atom and 1 F fewer", "formula": "Co₃₆C₅HO₂F₇₇", "other_starts_relaxed_by_dft_lie_higher_by_eV": [0.01, 0.05, 0.06], "bonded_neighbours_Å": {"Co30": "O108 1.95, F54 1.99, F91 2.03, F64 2.06, F84 2.07, F82 2.09"}, "bonds_that_tie_it_to_the_surface_Å": {"Co30": [1.99, 2.03, 2.06, 2.07, 2.09]}, "ligands'_bonds_to_metal_atoms_Å": ["hfac: O108–Co30 1.95, O120–Co21 2.12, O120–Co23 2.06"], "rise_from_its_starting_place_Å": 0.08, "bader_charges_e": {"Co30": 1.54, "O108": -1.19, "O120": -1.25, "sum over the ligands": -0.79}, "moments_muB": {"cell": 0.0, "Co30": 2.69, "sizes on the other Co": "2.68 to 2.74"}, "gap_eV": {"r²SCAN+rVV10": 0.87, "HSE06-D3(BJ)": 2.9}, "band_edges_from_the_vacuum_eV": {"r²SCAN+rVV10": {"highest_filled": -5.31, "lowest_empty": -4.44}, "HSE06-D3(BJ)": {"highest_filled": -6.82, "lowest_empty": -3.92}}, "dipole_e_Å": 0.35, "positions_Å": "Co21 7.67 2.66 13.70; Co23 4.96 4.52 13.79; Co30 8.16 6.25 13.80; F54 8.13 6.24 11.81; F64 7.54 8.21 13.78; F82 8.84 4.28 13.67; F84 6.09 6.19 13.75; F91 10.19 6.39 13.74; O108 8.07 5.81 15.70; C109 8.39 4.95 16.53; C110 9.84 5.07 17.05; F111 10.66 4.49 16.09; F112 10.23 6.32 17.18; F113 10.07 4.42 18.18; C114 7.59 3.89 17.01; C115 6.54 3.39 16.28; C116 5.53 2.43 16.92; F117 4.36 3.05 17.07; F118 5.92 1.95 18.09; F119 5.30 1.35 16.10; O120 6.33 3.61 15.04; H121 7.85 3.43 17.95"}, {"state": "Hhfac", "formula": "C₅H₂O₂F₆", "bonded_neighbours_Å": {"H1": "O14 1.01"}, "bader_charges_e": {"H1": 0.65, "O14": -1.16}}, {"state": "HF", "formula": "HF", "bonded_neighbours_Å": {"H1": "F2 0.92"}, "bader_charges_e": {"H1": 0.72, "F2": -0.72}}, {"state": "the surface without its Co atom and 2 F", "formula": "Co₃₅F₇₀", "other_starts_relaxed_by_dft_lie_higher_by_eV": [0.1, 0.16], "bonded_neighbours_Å": {"F53": "Co18 1.96, Co8 1.96", "F81": "Co35 1.87, Co21 1.99", "F84": "Co30 1.87, Co23 1.99", "Co35": "F81 1.87, F78 1.99, F97 2.00, F88 2.08, F99 2.11", "F63": "Co29 1.94, Co30 2.00", "Co27": "F98 1.92, F97 1.94, F89 2.04, F91 2.06, F90 2.09", "Co29": "F98 1.92, F63 1.94, F93 2.04, F91 2.05, F92 2.09", "Co21": "F95 1.95, F81 1.99, F94 2.00, F83 2.12, F80 2.15"}, "moments_muB": {"cell": -3.0, "sizes on the other Co": "2.69 to 2.74"}, "gap_eV": {"r²SCAN+rVV10": 0.82, "HSE06-D3(BJ)": 3.79}, "dipole_e_Å": 0.14, "positions_Å": "Co21 7.61 2.67 13.91; Co27 11.14 7.88 13.63; Co29 8.61 9.62 13.63; Co35 10.79 4.32 13.81; F53 8.21 6.33 11.79; F63 6.88 9.22 14.44; F81 8.95 4.13 14.11; F84 5.89 6.23 14.11"}, {"state": "CoF(hfac)", "formula": "CoC₅HO₂F₇", "other_starts_relaxed_by_dft_lie_higher_by_eV": [0.0, 0.0], "bonded_neighbours_Å": {"Co1": "F2 1.74, O3 1.88, O15 1.88"}, "bader_charges_e": {"Co1": 1.36, "F2": -0.67, "O3": -1.18, "O15": -1.18}, "moments_muB": {"molecule": 3.0, "Co1": 2.61, "F2": 0.19}, "homo_lumo_gap_eV": {"r²SCAN+rVV10": 1.92, "HSE06-D3(BJ)": 3.77}, "positions_Å": "Co1 10.32 7.18 7.78; F2 10.82 6.70 6.19; O3 8.65 7.62 8.53; C4 8.45 7.95 9.73; C5 6.97 8.24 10.04; F6 6.53 9.23 9.27; F7 6.23 7.15 9.79; F8 6.78 8.59 11.32; C9 9.40 8.08 10.74; C10 10.75 7.82 10.49; C11 11.77 7.97 11.62; F12 12.40 6.80 11.82; F13 11.20 8.34 12.77; F14 12.69 8.88 11.29; O15 11.27 7.47 9.39; H16 9.09 8.37 11.73"}, {"state": "CoF₂", "formula": "CoF₂", "other_starts_relaxed_by_dft_lie_higher_by_eV": [0.0], "bonded_neighbours_Å": {"Co1": "F3 1.71, F2 1.71"}, "bader_charges_e": {"Co1": 1.3, "F3": -0.65}, "moments_muB": {"molecule": 3.0, "Co1": 2.65, "F2": 0.17, "F3": 0.17}}, {"state": "the surface without its Co atom and 2 F, with its other metal atoms free to change sites", "formula": "Co₃₅F₇₀", "other_starts_relaxed_by_dft_lie_higher_by_eV": [0.59], "bonded_neighbours_Å": {"Co23": "F84 1.95, F53 1.97, F91 2.04, F63 2.04, F81 2.07", "F53": "Co23 1.97, Co18 2.04, Co8 2.05", "F84": "Co30 1.95, Co23 1.95", "F81": "Co35 2.04, Co21 2.05, Co23 2.07", "F91": "Co35 2.00, Co23 2.04, Co27 2.10", "F63": "Co29 2.02, Co30 2.04, Co23 2.04", "Co21": "F83 1.90, F96 1.95, F82 2.04, F80 2.04, F81 2.05", "Co25": "F86 1.90, F97 1.94, F88 2.03, F89 2.04, F87 2.05"}, "moments_muB": {"cell": -3.0, "sizes on the other Co": "2.69 to 2.75"}, "gap_eV": {"r²SCAN+rVV10": 0.87, "HSE06-D3(BJ)": 3.88}, "dipole_e_Å": 0.31}]}, "run_times": ["r²SCAN+rVV10 relaxation in our DFT code, with the learned potential PET-MAD choosing the steps, 10 runs (105 to 121 atoms): 1,348 to 6,950 s each on 16 vCPUs (AMD EPYC, Intel Xeon).", "r²SCAN+rVV10 single point in our DFT code, with a search for lower electronic states, 10 runs (105 to 121 atoms): 1,133 to 3,924 s each on 16 vCPUs (AMD EPYC, AMD EPYC 9755, Intel Xeon, Intel Xeon 6975P-C).", "search for low forms with the learned potential PET-MAD and D3(BJ), 6 runs (105 to 121 atoms): 1,142 to 4,409 s each on 16 vCPUs (AMD EPYC).", "rev-vdW-DF2 single point in our DFT code, with a search for lower electronic states, 4 runs (105 to 121 atoms): 337 to 938 s each on 16 vCPUs (AMD EPYC).", "RPBE single point in our DFT code, with a search for lower electronic states, 4 runs (105 to 121 atoms): 703 to 1,770 s each on 16 vCPUs (AMD EPYC 9755, Intel Xeon).", "HSE06-D3(BJ) single point in our DFT code, with a search for lower electronic states, 2 runs (105 to 108 atoms): 4,300 to 6,522 s each on 16 vCPUs (Intel Xeon).", "anneals by molecular dynamics, and relaxations with a learned potential, and not DFT, 3 runs (105 to 121 atoms): 57 to 117 s each on one shared H100.", "HSE06-D3(BJ) single point in our DFT code, with a search for lower electronic states, 2 runs (105 to 121 atoms): 85 to 140 s each on one H100.", "search for a molecule's low forms with the learned potential OrbMol-v2, 4 runs (2 to 16 atoms): 16 to 167 s each on 8 vCPUs (AMD EPYC).", "r²SCAN+rVV10 relaxation of a molecule in our DFT code, with the learned potential OrbMol-v2 choosing the steps, 7 runs (2 to 16 atoms): 12 to 1,360 s each on 16 vCPUs (AMD EPYC, Intel Xeon).", "r²SCAN+rVV10 single point of a molecule in our DFT code, with a search for lower electronic states, 4 runs (15 to 16 atoms): 29 to 378 s each on 16 vCPUs (AMD EPYC, Intel Xeon).", "rev-vdW-DF2 single point of a molecule in our DFT code, with a search for lower electronic states, 2 runs (15 to 16 atoms): 20 to 61 s each on 16 vCPUs (AMD EPYC).", "RPBE single point of a molecule in our DFT code, with a search for lower electronic states, 2 runs (15 to 16 atoms): 13 to 48 s each on 16 vCPUs (AMD EPYC).", "HSE06-D3(BJ) single point of a molecule in our DFT code, with a search for lower electronic states, 2 runs (3 to 15 atoms): 19 to 25 s each on one H200.", "ωB97M-V single point of a molecule in our DFT code, with a search for lower electronic states, 2 runs (3 to 15 atoms): 19 to 22 s each on one H200.", "r²SCAN+rVV10 single point of a molecule in our DFT code, with a search for lower electronic states, 3 runs (2 to 3 atoms): 32 to 192 s each on 8 vCPUs (AMD EPYC).", "rev-vdW-DF2 single point of a molecule in our DFT code, with a search for lower electronic states, 2 runs (2 to 3 atoms): 18 to 92 s each on 8 vCPUs (AMD EPYC).", "RPBE single point of a molecule in our DFT code, with a search for lower electronic states, 2 runs (2 to 3 atoms): 9 to 57 s each on 8 vCPUs (AMD EPYC).", "HSE06-D3(BJ) single point of a molecule in our DFT code, with a search for lower electronic states (2 atoms): 19 s on 8 vCPUs (AMD EPYC).", "ωB97M-V single point of a molecule in our DFT code, with a search for lower electronic states (2 atoms): 66 s on 8 vCPUs (AMD EPYC).", "HSE06-D3(BJ) single point of a molecule in our DFT code, with a search for lower electronic states (16 atoms): 339 s on 16 vCPUs (Intel Xeon).", "ωB97M-V single point of a molecule in our DFT code, with a search for lower electronic states (16 atoms): 881 s on 16 vCPUs (AMD EPYC 9755).", "r²SCAN+rVV10 single point of the bulk crystal in our DFT code, with a search for lower electronic states (6 atoms): 12 s on 16 vCPUs (AMD EPYC).", "rev-vdW-DF2 single point of the bulk crystal in our DFT code, with a search for lower electronic states (6 atoms): 8 s on 16 vCPUs (AMD EPYC).", "RPBE single point of the bulk crystal in our DFT code, with a search for lower electronic states (6 atoms): 7 s on 16 vCPUs (AMD EPYC).", "HSE06-D3(BJ) single point of the bulk crystal in our DFT code, with a search for lower electronic states (6 atoms): 18 s on one H200."]}